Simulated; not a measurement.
{"formula": "MgZn3S4", "space_group": "I-42m", "property": "spin–orbit splittings at the band edges", "method": {"name": "r²SCAN with spin–orbit coupling", "program": "dft", "known_error": "In our tests on 11 semiconductors with no atom heavier than tellurium, r²SCAN's split-off energies were typically 5% under the measured ones (in Carrier and Wei, arXiv:cond-mat/0403409), while its gaps are usually too narrow, and its spin splittings have had only one test against measurement (Sakano et al., arXiv:1205.3005)."}, "notes": ["The bands, and so the gap, were made self-consistent with spin–orbit coupling, with no atom moved.", "The remaining notes are on the crystal's structure and ground state.", "The gap in r²SCAN is typically 20 to 30% too narrow, by our tests."], "values": {"r²SCAN_gap_without_the_coupling_eV": 3.0, "r²SCAN_gap_with_the_coupling_eV": 2.98, "valence_top_at": "Γ", "conduction_bottom_at": "Γ", "valence_split_off_energy_eV": 0.06, "valence_spin_splitting_meV": 0, "conduction_spin_splitting_meV": 0, "conduction_spin_splitting_coefficient_α_eV_Å": "under 0.05"}, "measured": ["Measured on Zn0.75Mg0.25S (alloy, P63mc): band gap 3.95 eV (film, 300 K, optical transmission)."], "structure": {"cell": {"a": 5.459, "c": 10.907}, "sites": [["Mg", "2a", 0, 0, 0], ["Zn", "2b", 0, 0, 0.5], ["Zn", "4d", 0, 0.5, 0.25], ["S", "8i", 0.2423, 0.2423, 0.3718]], "relaxed_in": "r²SCAN", "starting_structure": "a calculated one from the Alexandria database"}, "ground_state": {"method": "r²SCAN", "program": "dft", "energy_above_hull_meV_per_atom": 17, "magnetic_order": "none"}, "notes_on_the_results": {"notes": ["Without the coupling, the valence edge at Γ has three levels within 1.0 meV. With it, the second pair of levels there lies under 1 meV lower than the first, and the third 60 meV lower. That fits one threefold level which the crystal field has split, with a split-off energy of 60 meV, though the levels' orbitals weren't examined.", "Without the coupling, the conduction edge isn't a threefold level that lies clear of the other bands, so it gets no split-off energy.", "Spins at the valence edge: the band's two branches lie within 1 meV of each other. At Γ the level is fourfold, or nearly, so no one linear coefficient describes it.", "Spins at the conduction edge: the band's two branches lie within 1 meV of each other. Near Γ they have no splitting that is linear in k, or one with a coefficient under 0.05 eV Å."]}, "run_times": {"this_property": ["r²SCAN+SOC single point with band energies (8 atoms, 75 k-points, with a search for the band edges over many further k-points): 14 s on 16 vCPUs (AMD EPYC)."]}}